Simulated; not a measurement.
{"formula": "BaPt2Si", "space_group": "Pnma", "property": "Bader charges", "method": {"name": "r²SCAN, with Bader's analysis of the density", "program": "our DFT code", "known_error": "In our tests on over 100 crystals, our DFT code's and VASP's mean charges of an element differed by 0.01 e in the median, and by about 0.3 e at most, in perchlorates, where our DFT code's match a calculation with all the electrons."}, "notes": ["Sites are numbered by element in the order of the structure's list, and are given only where an element's atoms differ by 0.05 e or more.", "A Bader charge is not an oxidation state: in a salt it's usually smaller, and in an alloy it also counts how the atoms share the space.", "Our own script averages the atoms' charges, and gives any maximum of the density on a bond between two like atoms of a non-metal or metalloid to those atoms.", "Electrons between the atoms, as in an electride, count as an atom's unless the density has a maximum there.", "The values leave out spin–orbit coupling."], "values": {"mean_charges_e": {"Ba": 1.34, "Pt": -1.35, "Si": 1.37}, "charges_of_unlike_sites_e": {"Pt1": -1.24, "Pt2": -1.47}, "mean_basin_volumes_Å3": {"Ba": 25.3, "Pt": 27.5, "Si": 10.1}}, "structure": {"cell": {"a": 7.4, "b": 4.431, "c": 11.042}, "sites": [["Ba", "4c", 0.1439, 0.25, 0.1244], ["Pt", "4c", 0.1017, 0.25, 0.4392], ["Pt", "4c", 0.1645, 0.25, 0.8059], ["Si", "4c", 0.4706, 0.25, 0.8629]], "relaxed_in": "r²SCAN", "starting_structure": "a calculated one from the Alexandria database"}, "ground_state": {"method": "r²SCAN", "program": "our DFT code", "energy_above_hull_meV_per_atom": 25, "magnetic_order": "none"}, "run_times": {"this_property": ["Our DFT code, r²SCAN single point with Bader charges (16 atoms, 240 k-points): 36 s on 16 vCPUs (AMD EPYC)."]}}